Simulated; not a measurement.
{"material": "amorphous Zn₀.₈Al₀.₂O₁.₁ on GaN", "family": "amorphous insulators on GaN and silicon carbide", "design": {"channel": "GaN", "host": "Zn", "guest": "Al", "share": 0.2, "nitrogen": 0}, "what": "one periodic stack of amorphous Zn₀.₈Al₀.₂O₁.₁ and GaN(0001), with two interfaces", "formula": "Al14Ga120Zn56H18N120O86", "method": "Quenched from the melt with the learned potential PET-MAD, and partly relaxed in r²SCAN with the channel's inner planes held. The barriers use this stack's line-up, HSE06 edges for the channel, and dielectric-dependent PBE0 edges for the vibrating glass. The channel is two mirrored halves, whose backs are capped with hydrogen and face each other across a gap.", "check_against_measurements": {"summary": "Barriers for holes were compared with 18 photoemission values from three groups, mostly of simple oxides on GaN. A change of insulator within one group's values was 0.63 eV off, against 1.03 eV for predicting no change, but among the metal oxides alone it was hardly better than predicting no change. Barriers for electrons failed the same check (1.6 eV off, no better than no change), and oxynitrides, the interface's own dipole and the other properties are unchecked.", "properties": {"barrier for holes": {"bar": "missed, with an error in a change of 0.63 eV, where 0.5 was allowed and predicting no change gives 1.03", "least_change_taken_as_resolved": "0.65 eV"}}, "failed": {"barrier for electrons": "an error in a change of 1.63 eV, against a bar of 0.50 and 1.60 for predicting no change"}}, "known_limit": "Against 12 measured cases on GaN and SiC, ten of this method's conduction edges were within about 0.8 eV, as often high as low. MgO's was about 3 eV too low, and that of an oxide of Al and Ti 1.5 eV too high. So a change in the barrier for electrons between insulators was no better than predicting none.", "caveats": ["By our own rule, a cell is partly crystallised if its cations' strongest Bragg peak is over half a perfect crystal's. Glassy ones have 0.15 to 0.4 of it, and some lie between.", "The hybrid's gaps of these glasses can miss those of real films by about 2 eV either way. Silica's is 9.9 eV against a measured 8.9 (Afanas'ev and Stesmans, 2000), and MgO's barriers on GaN are 2.3 eV for holes and 0.1 for electrons, against a measured 1.2 and 2.8 (Supardan and colleagues, 2019)."], "against_photoemission": "This very pair wasn't compared. In the check's ZnO on GaN, the barrier for holes is 0.71 eV below one group's measured value. This design may miss by another amount.", "quench_ps": 14.7, "partly_crystallised": false, "strongest_bragg_peak_of_the_cations": 0.234, "barriers_ev": {"electrons": -0.043, "holes": 0.812}, "r2scan_gap_at_one_k_point_ev": 2.22, "largest_force_left_ev_angstrom": 0.109, "structure_from_learned_potential": {"lattice_angstrom": [[9.567, 5.524, 0.0], [-9.567, 5.524, 0.0], [0.0, 0.0, 48.575]], "sites_fractional": [["Ga", 0.0034, 0.5057, 0.5792], ["Ga", 0.17, 0.84, 0.5767], ["Ga", 0.0008, 0.0035, 0.5754], ["Ga", 0.1693, 0.3389, 0.5782], ["Ga", 0.3362, 0.6709, 0.5772], ["Ga", 0.3343, 0.1728, 0.5788], ["Ga", 0.5043, 0.5037, 0.581], ["Ga", 0.6659, 0.8327, 0.5744], ["Ga", 0.5051, 0.0062, 0.5755], ["Ga", 0.669, 0.3349, 0.5786], ["Ga", 0.8371, 0.669, 0.5783], ["Ga", 0.8331, 0.1675, 0.5785], ["N", 0.17, 0.6715, 0.5646], ["N", 0.3365, 0.0074, 0.5644], ["N", 0.1686, 0.171, 0.5645], ["N", 0.3393, 0.5049, 0.5653], ["N", 0.4998, 0.8359, 0.5633], ["N", 0.5023, 0.3377, 0.566], ["N", 0.668, 0.6649, 0.5647], ["N", 0.8338, 0.0027, 0.5634], ["N", 0.6717, 0.1724, 0.5638], ["N", 0.8349, 0.5016, 0.565], ["N", 0.0016, 0.8362, 0.5641], ["N", 0.0003, 0.3362, 0.5657], ["Ga", 0.1668, 0.6668, 0.5244], ["Ga", 0.3335, 0.0014, 0.5241], ["Ga", 0.1676, 0.1677, 0.5242], ["Ga", 0.3349, 0.5006, 0.5248], ["Ga", 0.4993, 0.8333, 0.5235], ["Ga", 0.5005, 0.3343, 0.5251], ["Ga", 0.6664, 0.6649, 0.5244], ["Ga", 0.8335, 0.0011, 0.5236], ["Ga", 0.668, 0.1681, 0.524], ["Ga", 0.8336, 0.4999, 0.5248], ["Ga", 0.9997, 0.833, 0.524], ["Ga", 0.9999, 0.3338, 0.525], ["N", 0.0, 0.5, 0.511], ["N", 0.1667, 0.8333, 0.511], ["N", 0.0, 0.0, 0.511], ["N", 0.1667, 0.3333, 0.511], ["N", 0.3333, 0.6667, 0.511], ["N", 0.3333, 0.1667, 0.511], ["N", 0.5, 0.5, 0.511], ["N", 0.6667, 0.8333, 0.511], ["N", 0.5, 0.0, 0.511], ["N", 0.6667, 0.3333, 0.511], ["N", 0.8333, 0.6667, 0.511], ["N", 0.8333, 0.1667, 0.511], ["Ga", 0.0, 0.5, 0.4707], ["Ga", 0.1667, 0.8333, 0.4707], ["Ga", 0.0, 0.0, 0.4707], ["Ga", 0.1667, 0.3333, 0.4707], ["Ga", 0.3333, 0.6667, 0.4707], ["Ga", 0.3333, 0.1667, 0.4707], ["Ga", 0.5, 0.5, 0.4707], ["Ga", 0.6667, 0.8333, 0.4707], ["Ga", 0.5, 0.0, 0.4707], ["Ga", 0.6667, 0.3333, 0.4707], ["Ga", 0.8333, 0.6667, 0.4707], ["Ga", 0.8333, 0.1667, 0.4707], ["N", 0.1667, 0.6667, 0.4575], ["N", 0.3333, 1.0, 0.4575], ["N", 0.1667, 0.1667, 0.4575], ["N", 0.3333, 0.5, 0.4575], ["N", 0.5, 0.8333, 0.4575], ["N", 0.5, 0.3333, 0.4575], ["N", 0.6667, 0.6667, 0.4575], ["N", 0.8333, 1.0, 0.4575], ["N", 0.6667, 0.1667, 0.4575], ["N", 0.8333, 0.5, 0.4575], ["N", 0.0, 0.8333, 0.4575], ["N", 1.0, 0.3333, 0.4575], ["Ga", 0.1667, 0.6667, 0.4172], ["Ga", 0.3333, 1.0, 0.4172], ["Ga", 0.1667, 0.1667, 0.4172], ["Ga", 0.3333, 0.5, 0.4172], ["Ga", 0.5, 0.8333, 0.4172], ["Ga", 0.5, 0.3333, 0.4172], ["Ga", 0.6667, 0.6667, 0.4172], ["Ga", 0.8333, 1.0, 0.4172], ["Ga", 0.6667, 0.1667, 0.4172], ["Ga", 0.8333, 0.5, 0.4172], ["Ga", 0.0, 0.8333, 0.4172], ["Ga", 1.0, 0.3333, 0.4172], ["N", 0.0, 0.5, 0.404], ["N", 0.1667, 0.8333, 0.404], ["N", 0.0, 0.0, 0.404], ["N", 0.1667, 0.3333, 0.404], ["N", 0.3333, 0.6667, 0.404], ["N", 0.3333, 0.1667, 0.404], ["N", 0.5, 0.5, 0.404], ["N", 0.6667, 0.8333, 0.404], ["N", 0.5, 0.0, 0.404], ["N", 0.6667, 0.3333, 0.404], ["N", 0.8333, 0.6667, 0.404], ["N", 0.8333, 0.1667, 0.404], ["Ga", 0.0, 0.5, 0.3637], ["Ga", 0.1667, 0.8333, 0.3637], ["Ga", 0.0, 0.0, 0.3637], ["Ga", 0.1667, 0.3333, 0.3637], ["Ga", 0.3333, 0.6667, 0.3637], ["Ga", 0.3333, 0.1667, 0.3637], ["Ga", 0.5, 0.5, 0.3637], ["Ga", 0.6667, 0.8333, 0.3637], ["Ga", 0.5, 0.0, 0.3637], ["Ga", 0.6667, 0.3333, 0.3637], ["Ga", 0.8333, 0.6667, 0.3637], ["Ga", 0.8333, 0.1667, 0.3637], ["N", 0.1667, 0.6667, 0.3506], ["N", 0.3333, 1.0, 0.3506], ["N", 0.1667, 0.1667, 0.3506], ["N", 0.3333, 0.5, 0.3506], ["N", 0.5, 0.8333, 0.3506], ["N", 0.5, 0.3333, 0.3506], ["N", 0.6667, 0.6667, 0.3506], ["N", 0.8333, 1.0, 0.3506], ["N", 0.6667, 0.1667, 0.3506], ["N", 0.8333, 0.5, 0.3506], ["N", 0.0, 0.8333, 0.3506], ["N", 1.0, 0.3333, 0.3506], ["H", 0.3333, 1.0, 0.3296], ["H", 0.1667, 0.1667, 0.3296], ["H", 0.3333, 0.5, 0.3296], ["H", 0.5, 0.8333, 0.3296], ["H", 0.6667, 0.6667, 0.3296], ["H", 0.6667, 0.1667, 0.3296], ["H", 0.8333, 0.5, 0.3296], ["H", 0.0, 0.8333, 0.3296], ["H", 1.0, 0.3333, 0.3296], ["Ga", 0.997, 0.4999, 0.9998], ["Ga", 0.1682, 0.8327, 0.0014], ["Ga", 0.9996, 0.9992, 0.9996], ["Ga", 0.1703, 0.3314, 0.9992], ["Ga", 0.3343, 0.6639, 0.0012], ["Ga", 0.3318, 0.162, 0.0004], ["Ga", 0.5026, 0.4966, 0.9992], ["Ga", 0.6626, 0.8294, 0.0005], ["Ga", 0.5009, 0.9939, 0.0023], ["Ga", 0.6648, 0.3276, 0.9994], ["Ga", 0.8287, 0.664, 0.0006], ["Ga", 0.8342, 0.1667, 0.9977], ["N", 0.1657, 0.6642, 0.0132], ["N", 0.3347, 0.9989, 0.0139], ["N", 0.1661, 0.1639, 0.0133], ["N", 0.3354, 0.4966, 0.0127], ["N", 0.4987, 0.8285, 0.015], ["N", 0.4982, 0.3284, 0.0127], ["N", 0.6645, 0.6642, 0.0138], ["N", 0.8322, 0.9985, 0.0119], ["N", 0.6675, 0.1636, 0.0131], ["N", 0.8294, 0.497, 0.0131], ["N", 0.9984, 0.8311, 0.0127], ["N", 0.0028, 0.3336, 0.0117], ["Ga", 0.1665, 0.6661, 0.0535], ["Ga", 0.3337, 0.0003, 0.0539], ["Ga", 0.1667, 0.1665, 0.0534], ["Ga", 0.3339, 0.4992, 0.0532], ["Ga", 0.5, 0.8325, 0.0543], ["Ga", 0.5001, 0.333, 0.0531], ["Ga", 0.6661, 0.6662, 0.0536], ["Ga", 0.8332, 0.0002, 0.0528], ["Ga", 0.6675, 0.1668, 0.0533], ["Ga", 0.8327, 0.4996, 0.0533], ["Ga", 0.9996, 0.8332, 0.0533], ["Ga", 0.0004, 0.3332, 0.0526], ["N", 0.0, 0.5, 0.0666], ["N", 0.1667, 0.8333, 0.0666], ["N", 0.0, 0.0, 0.0666], ["N", 0.1667, 0.3333, 0.0666], ["N", 0.3333, 0.6667, 0.0666], ["N", 0.3333, 0.1667, 0.0666], ["N", 0.5, 0.5, 0.0666], ["N", 0.6667, 0.8333, 0.0666], ["N", 0.5, 0.0, 0.0666], ["N", 0.6667, 0.3333, 0.0666], ["N", 0.8333, 0.6667, 0.0666], ["N", 0.8333, 0.1667, 0.0666], ["Ga", 0.0, 0.5, 0.1069], ["Ga", 0.1667, 0.8333, 0.1069], ["Ga", 0.0, 0.0, 0.1069], ["Ga", 0.1667, 0.3333, 0.1069], ["Ga", 0.3333, 0.6667, 0.1069], ["Ga", 0.3333, 0.1667, 0.1069], ["Ga", 0.5, 0.5, 0.1069], ["Ga", 0.6667, 0.8333, 0.1069], ["Ga", 0.5, 0.0, 0.1069], ["Ga", 0.6667, 0.3333, 0.1069], ["Ga", 0.8333, 0.6667, 0.1069], ["Ga", 0.8333, 0.1667, 0.1069], ["N", 0.1667, 0.6667, 0.1201], ["N", 0.3333, 1.0, 0.1201], ["N", 0.1667, 0.1667, 0.1201], ["N", 0.3333, 0.5, 0.1201], ["N", 0.5, 0.8333, 0.1201], ["N", 0.5, 0.3333, 0.1201], ["N", 0.6667, 0.6667, 0.1201], ["N", 0.8333, 1.0, 0.1201], ["N", 0.6667, 0.1667, 0.1201], ["N", 0.8333, 0.5, 0.1201], ["N", 0.0, 0.8333, 0.1201], ["N", 1.0, 0.3333, 0.1201], ["Ga", 0.1667, 0.6667, 0.1604], ["Ga", 0.3333, 1.0, 0.1604], ["Ga", 0.1667, 0.1667, 0.1604], ["Ga", 0.3333, 0.5, 0.1604], ["Ga", 0.5, 0.8333, 0.1604], ["Ga", 0.5, 0.3333, 0.1604], ["Ga", 0.6667, 0.6667, 0.1604], ["Ga", 0.8333, 1.0, 0.1604], ["Ga", 0.6667, 0.1667, 0.1604], ["Ga", 0.8333, 0.5, 0.1604], ["Ga", 0.0, 0.8333, 0.1604], ["Ga", 1.0, 0.3333, 0.1604], ["N", 0.0, 0.5, 0.1736], ["N", 0.1667, 0.8333, 0.1736], ["N", 0.0, 0.0, 0.1736], ["N", 0.1667, 0.3333, 0.1736], ["N", 0.3333, 0.6667, 0.1736], ["N", 0.3333, 0.1667, 0.1736], ["N", 0.5, 0.5, 0.1736], ["N", 0.6667, 0.8333, 0.1736], ["N", 0.5, 0.0, 0.1736], ["N", 0.6667, 0.3333, 0.1736], ["N", 0.8333, 0.6667, 0.1736], ["N", 0.8333, 0.1667, 0.1736], ["Ga", 0.0, 0.5, 0.2139], ["Ga", 0.1667, 0.8333, 0.2139], ["Ga", 0.0, 0.0, 0.2139], ["Ga", 0.1667, 0.3333, 0.2139], ["Ga", 0.3333, 0.6667, 0.2139], ["Ga", 0.3333, 0.1667, 0.2139], ["Ga", 0.5, 0.5, 0.2139], ["Ga", 0.6667, 0.8333, 0.2139], ["Ga", 0.5, 0.0, 0.2139], ["Ga", 0.6667, 0.3333, 0.2139], ["Ga", 0.8333, 0.6667, 0.2139], ["Ga", 0.8333, 0.1667, 0.2139], ["N", 0.1667, 0.6667, 0.227], ["N", 0.3333, 1.0, 0.227], ["N", 0.1667, 0.1667, 0.227], ["N", 0.3333, 0.5, 0.227], ["N", 0.5, 0.8333, 0.227], ["N", 0.5, 0.3333, 0.227], ["N", 0.6667, 0.6667, 0.227], ["N", 0.8333, 1.0, 0.227], ["N", 0.6667, 0.1667, 0.227], ["N", 0.8333, 0.5, 0.227], ["N", 0.0, 0.8333, 0.227], ["N", 1.0, 0.3333, 0.227], ["H", 0.3333, 1.0, 0.248], ["H", 0.1667, 0.1667, 0.248], ["H", 0.3333, 0.5, 0.248], ["H", 0.5, 0.8333, 0.248], ["H", 0.6667, 0.6667, 0.248], ["H", 0.6667, 0.1667, 0.248], ["H", 0.8333, 0.5, 0.248], ["H", 0.0, 0.8333, 0.248], ["H", 1.0, 0.3333, 0.248], ["Al", 0.8169, 0.9773, 0.6273], ["O", 0.1291, 0.4747, 0.9237], ["Zn", 0.2366, 0.5557, 0.7914], ["Zn", 0.4337, 0.0496, 0.8474], ["O", 0.7895, 0.261, 0.909], ["Al", 0.86, 0.6969, 0.899], ["O", 0.8059, 0.3003, 0.6595], ["O", 0.9924, 0.028, 0.8167], ["O", 0.2829, 0.1979, 0.7777], ["Zn", 0.5034, 0.3195, 0.6409], ["O", 0.4901, 0.634, 0.9221], ["Zn", 0.1675, 0.7823, 0.8874], ["Zn", 0.4715, 0.5952, 0.7504], ["O", 0.8035, 0.1276, 0.6164], ["Al", 0.1676, 0.2445, 0.8802], ["O", 0.2993, 0.9748, 0.878], ["O", 0.5064, 0.1447, 0.6557], ["O", 0.6312, 0.1873, 0.8598], ["O", 0.0668, 0.8506, 0.7738], ["O", 0.8081, 0.8689, 0.6555], ["O", 0.6641, 0.3217, 0.9612], ["O", 0.9999, 0.5258, 0.7626], ["O", 0.1861, 0.347, 0.6155], ["Zn", 0.4092, 0.4876, 0.6963], ["O", 0.0102, 0.3753, 0.7085], ["Al", 0.4759, 0.3182, 0.7735], ["O", 0.8577, 0.7398, 0.8647], ["O", 0.4554, 0.8686, 0.8561], ["Al", 0.609, 0.9263, 0.8366], ["O", 0.0866, 0.159, 0.6686], ["Zn", 0.2058, 0.8344, 0.7968], ["O", 0.287, 0.5155, 0.6725], ["Zn", 0.229, 0.0201, 0.7551], ["O", 0.4636, 0.0965, 0.9228], ["O", 0.0158, 0.255, 0.8745], ["Zn", 0.9497, 0.3355, 0.9374], ["Zn", 0.7071, 0.8768, 0.8976], ["O", 0.4952, 0.784, 0.7517], ["Al", 0.1742, 0.159, 0.947], ["Zn", 0.8131, 0.4987, 0.9452], ["Al", 0.7546, 0.5994, 0.8416], ["O", 0.2477, 0.2132, 0.8511], ["O", 0.7439, 0.3906, 0.7087], ["Zn", 0.7549, 0.9648, 0.6826], ["Zn", 0.3644, 0.4123, 0.8438], ["Zn", 0.2062, 0.1094, 0.8165], ["Zn", 0.3112, 0.6855, 0.8428], ["O", 0.5164, 0.0155, 0.6133], ["Al", 0.6486, 0.4741, 0.6977], ["Zn", 0.1265, 0.4611, 0.8843], ["Zn", 0.6763, 0.3359, 0.8895], ["O", 0.5001, 0.0054, 0.7169], ["Zn", 0.1249, 0.5258, 0.7347], ["O", 0.3059, 0.8238, 0.6635], ["Zn", 0.9086, 0.8631, 0.7879], ["O", 0.2627, 0.5032, 0.7567], ["Zn", 0.9742, 0.673, 0.752], ["Zn", 0.3507, 0.0159, 0.631], ["Zn", 0.4901, 0.073, 0.7905], ["O", 0.3133, 0.011, 0.8167], ["O", 0.4835, 0.958, 0.9647], ["O", 0.7637, 0.764, 0.9161], ["O", 0.6313, 0.0439, 0.8096], ["Zn", 0.161, 0.6514, 0.9429], ["Zn", 0.1227, 0.3149, 0.6897], ["Al", 0.646, 0.6672, 0.9451], ["Zn", 0.9225, 0.6868, 0.6853], ["O", 0.8148, 0.4815, 0.84], ["Zn", 0.5586, 0.6124, 0.81], ["Zn", 0.9632, 0.1828, 0.8089], ["O", 0.0076, 0.5719, 0.6763], ["O", 0.1766, 0.8607, 0.6151], ["O", 0.7874, 0.891, 0.7637], ["Zn", 0.209, 0.6324, 0.6827], ["Al", 0.6724, 0.167, 0.6374], ["O", 0.5911, 0.7946, 0.8151], ["O", 0.639, 0.9927, 0.6583], ["O", 0.512, 0.5081, 0.6208], ["Zn", 0.1776, 0.6952, 0.6314], ["Zn", 0.1963, 0.2963, 0.7557], ["O", 0.3226, 0.145, 0.9607], ["Al", 0.3997, 0.8582, 0.7379], ["O", 0.1824, 0.1617, 0.9107], ["O", 0.198, 0.3175, 0.9612], ["Zn", 0.0014, 0.848, 0.6329], ["O", 0.1802, 0.8487, 0.963], ["Zn", 0.8142, 0.1767, 0.8759], ["Zn", 0.3484, 0.1467, 0.8961], ["Zn", 0.4938, 0.5086, 0.8921], ["Zn", 0.3071, 0.4939, 0.9391], ["O", 0.5296, 0.4956, 0.9612], ["O", 0.481, 0.3627, 0.6812], ["O", 0.1382, 0.6198, 0.8661], ["O", 0.7502, 0.9692, 0.8612], ["O", 0.0161, 0.536, 0.6164], ["O", 0.3211, 0.8123, 0.9237], ["Zn", 0.212, 0.8744, 0.694], ["O", 0.3443, 0.6809, 0.6165], ["O", 0.2927, 0.4285, 0.8824], ["Zn", 0.6286, 0.8979, 0.7804], ["Al", 0.3455, 0.9649, 0.946], ["O", 0.8146, 0.6752, 0.9619], ["Zn", 0.0011, 0.8353, 0.9475], ["O", 0.3512, 0.9333, 0.7655], ["Zn", 0.7644, 0.781, 0.73], ["O", 0.9137, 0.3253, 0.814], ["Zn", 0.3592, 0.2191, 0.7092], ["O", 0.7849, 0.7119, 0.8134], ["O", 0.0291, 0.774, 0.9124], ["O", 0.2418, 0.7338, 0.7197], ["Zn", 0.6942, 0.6696, 0.6383], ["Zn", 0.8922, 0.3302, 0.7712], ["O", 0.1751, 0.6633, 0.8117], ["Al", 0.4813, 0.8029, 0.9432], ["O", 0.8488, 0.6759, 0.6163], ["Zn", 0.8551, 0.8844, 0.8415], ["O", 0.2616, 0.324, 0.7178], ["Zn", 0.0027, 0.5268, 0.8314], ["O", 0.8312, 0.1783, 0.9604], ["O", 0.9848, 0.0064, 0.6141], ["O", 0.2106, 0.0253, 0.7153], ["O", 0.009, 0.2214, 0.7693], ["O", 0.5719, 0.2714, 0.7959], ["O", 0.6238, 0.7963, 0.9633], ["Zn", 0.7141, 0.2877, 0.8233], ["Zn", 0.8588, 0.0823, 0.7452], ["O", 0.8854, 0.7077, 0.7231], ["O", 0.6707, 0.3213, 0.617], ["Zn", 0.3338, 0.5075, 0.6333], ["Zn", 0.0385, 0.0051, 0.6929], ["Zn", 0.1573, 0.1786, 0.6327], ["O", 0.335, 0.5418, 0.8233], ["O", 0.0268, 0.0113, 0.9612], ["O", 0.7419, 0.5652, 0.6672], ["O", 0.4977, 0.3386, 0.9026], ["O", 0.4948, 0.2702, 0.7397], ["O", 0.3268, 0.1763, 0.6178], ["O", 0.8653, 0.9796, 0.7123], ["O", 0.5731, 0.5297, 0.851], ["Zn", 0.51, 0.8494, 0.6298], ["Al", 0.8856, 0.3977, 0.6891], ["Zn", 0.8439, 0.4806, 0.6369], ["O", 0.5902, 0.5888, 0.7164], ["Zn", 0.6594, 0.1308, 0.9383], ["Zn", 0.5033, 0.3136, 0.9427], ["O", 0.6648, 0.8317, 0.6124], ["O", 0.5096, 0.4915, 0.7783], ["O", 0.9839, 0.5193, 0.9619], ["O", 0.0603, 0.8672, 0.671], ["Zn", 0.4568, 0.9458, 0.8945], ["O", 0.7455, 0.1688, 0.7532], ["Zn", 0.6274, 0.2077, 0.7306], ["O", 0.598, 0.9336, 0.9175], ["O", 0.3341, 0.6606, 0.9631], ["O", 0.777, 0.5201, 0.9073], ["Zn", 0.4851, 0.9948, 0.6791]]}, "structure_after_r2scan": {"lattice_angstrom": [[9.567, 5.524, 0.0], [-9.567, 5.524, 0.0], [0.0, 0.0, 48.575]], "sites_fractional": [["Ga", 0.0025, 0.5049, 0.5795], ["Ga", 0.1697, 0.8396, 0.5769], ["Ga", 0.0002, 0.0025, 0.5753], ["Ga", 0.1686, 0.3378, 0.5782], ["Ga", 0.3357, 0.6699, 0.5773], ["Ga", 0.334, 0.1724, 0.5793], ["Ga", 0.5037, 0.5029, 0.5812], ["Ga", 0.6652, 0.8318, 0.5744], ["Ga", 0.5048, 0.0052, 0.5757], ["Ga", 0.6681, 0.3337, 0.579], ["Ga", 0.8366, 0.6682, 0.5782], ["Ga", 0.8325, 0.1662, 0.5786], ["N", 0.1693, 0.6709, 0.5648], ["N", 0.3365, 0.0072, 0.5646], ["N", 0.1685, 0.1701, 0.5645], ["N", 0.3388, 0.5041, 0.5653], ["N", 0.4993, 0.8353, 0.5634], ["N", 0.5019, 0.337, 0.5662], ["N", 0.6676, 0.6642, 0.5647], ["N", 0.8333, 0.002, 0.5634], ["N", 0.6711, 0.1715, 0.5639], ["N", 0.8341, 0.5005, 0.5652], ["N", 0.0015, 0.8355, 0.5641], ["N", 0.9996, 0.3355, 0.5658], ["Ga", 0.1667, 0.6668, 0.5245], ["Ga", 0.3336, 0.0015, 0.5243], ["Ga", 0.1677, 0.1677, 0.5243], ["Ga", 0.3349, 0.5006, 0.5249], ["Ga", 0.4992, 0.8333, 0.5236], ["Ga", 0.5004, 0.3342, 0.5253], ["Ga", 0.6664, 0.6648, 0.5245], ["Ga", 0.8335, 0.0011, 0.5236], ["Ga", 0.668, 0.1681, 0.5241], ["Ga", 0.8334, 0.4997, 0.5249], ["Ga", 0.9998, 0.833, 0.524], ["Ga", 0.9997, 0.3337, 0.5251], ["N", 0.0, 0.5, 0.511], ["N", 0.1667, 0.8333, 0.511], ["N", 0.0, 0.0, 0.511], ["N", 0.1667, 0.3333, 0.511], ["N", 0.3333, 0.6667, 0.511], ["N", 0.3333, 0.1667, 0.511], ["N", 0.5, 0.5, 0.511], ["N", 0.6667, 0.8333, 0.511], ["N", 0.5, 0.0, 0.511], ["N", 0.6667, 0.3333, 0.511], ["N", 0.8333, 0.6667, 0.511], ["N", 0.8333, 0.1667, 0.511], ["Ga", 0.0, 0.5, 0.4707], ["Ga", 0.1667, 0.8333, 0.4707], ["Ga", 0.0, 0.0, 0.4707], ["Ga", 0.1667, 0.3333, 0.4707], ["Ga", 0.3333, 0.6667, 0.4707], ["Ga", 0.3333, 0.1667, 0.4707], ["Ga", 0.5, 0.5, 0.4707], ["Ga", 0.6667, 0.8333, 0.4707], ["Ga", 0.5, 0.0, 0.4707], ["Ga", 0.6667, 0.3333, 0.4707], ["Ga", 0.8333, 0.6667, 0.4707], ["Ga", 0.8333, 0.1667, 0.4707], ["N", 0.1667, 0.6667, 0.4575], ["N", 0.3333, 1.0, 0.4575], ["N", 0.1667, 0.1667, 0.4575], ["N", 0.3333, 0.5, 0.4575], ["N", 0.5, 0.8333, 0.4575], ["N", 0.5, 0.3333, 0.4575], ["N", 0.6667, 0.6667, 0.4575], ["N", 0.8333, 1.0, 0.4575], ["N", 0.6667, 0.1667, 0.4575], ["N", 0.8333, 0.5, 0.4575], ["N", 0.0, 0.8333, 0.4575], ["N", 1.0, 0.3333, 0.4575], ["Ga", 0.1667, 0.6667, 0.4172], ["Ga", 0.3333, 1.0, 0.4172], ["Ga", 0.1667, 0.1667, 0.4172], ["Ga", 0.3333, 0.5, 0.4172], ["Ga", 0.5, 0.8333, 0.4172], ["Ga", 0.5, 0.3333, 0.4172], ["Ga", 0.6667, 0.6667, 0.4172], ["Ga", 0.8333, 1.0, 0.4172], ["Ga", 0.6667, 0.1667, 0.4172], ["Ga", 0.8333, 0.5, 0.4172], ["Ga", 0.0, 0.8333, 0.4172], ["Ga", 1.0, 0.3333, 0.4172], ["N", 0.0, 0.5, 0.404], ["N", 0.1667, 0.8333, 0.404], ["N", 0.0, 0.0, 0.404], ["N", 0.1667, 0.3333, 0.404], ["N", 0.3333, 0.6667, 0.404], ["N", 0.3333, 0.1667, 0.404], ["N", 0.5, 0.5, 0.404], ["N", 0.6667, 0.8333, 0.404], ["N", 0.5, 0.0, 0.404], ["N", 0.6667, 0.3333, 0.404], ["N", 0.8333, 0.6667, 0.404], ["N", 0.8333, 0.1667, 0.404], ["Ga", 0.0, 0.5, 0.3637], ["Ga", 0.1667, 0.8333, 0.3637], ["Ga", 0.0, 0.0, 0.3637], ["Ga", 0.1667, 0.3333, 0.3637], ["Ga", 0.3333, 0.6667, 0.3637], ["Ga", 0.3333, 0.1667, 0.3637], ["Ga", 0.5, 0.5, 0.3637], ["Ga", 0.6667, 0.8333, 0.3637], ["Ga", 0.5, 0.0, 0.3637], ["Ga", 0.6667, 0.3333, 0.3637], ["Ga", 0.8333, 0.6667, 0.3637], ["Ga", 0.8333, 0.1667, 0.3637], ["N", 0.1667, 0.6667, 0.3506], ["N", 0.3333, 1.0, 0.3506], ["N", 0.1667, 0.1667, 0.3506], ["N", 0.3333, 0.5, 0.3506], ["N", 0.5, 0.8333, 0.3506], ["N", 0.5, 0.3333, 0.3506], ["N", 0.6667, 0.6667, 0.3506], ["N", 0.8333, 1.0, 0.3506], ["N", 0.6667, 0.1667, 0.3506], ["N", 0.8333, 0.5, 0.3506], ["N", 0.0, 0.8333, 0.3506], ["N", 1.0, 0.3333, 0.3506], ["H", 0.3333, 1.0, 0.3296], ["H", 0.1667, 0.1667, 0.3296], ["H", 0.3333, 0.5, 0.3296], ["H", 0.5, 0.8333, 0.3296], ["H", 0.6667, 0.6667, 0.3296], ["H", 0.6667, 0.1667, 0.3296], ["H", 0.8333, 0.5, 0.3296], ["H", 0.0, 0.8333, 0.3296], ["H", 1.0, 0.3333, 0.3296], ["Ga", 0.9956, 0.5003, 0.9995], ["Ga", 0.1674, 0.8334, 0.0009], ["Ga", 0.9992, 0.9997, 0.9993], ["Ga", 0.169, 0.3317, 0.9992], ["Ga", 0.3336, 0.664, 0.0011], ["Ga", 0.3309, 0.1635, 0.0001], ["Ga", 0.5021, 0.4971, 0.9991], ["Ga", 0.6618, 0.8295, 0.0003], ["Ga", 0.4993, 0.9933, 0.0021], ["Ga", 0.664, 0.3279, 0.9992], ["Ga", 0.8278, 0.6644, 0.0002], ["Ga", 0.8329, 0.1668, 0.9974], ["N", 0.1652, 0.6649, 0.013], ["N", 0.3338, 0.9996, 0.0136], ["N", 0.165, 0.1643, 0.0133], ["N", 0.3348, 0.4967, 0.0128], ["N", 0.4982, 0.8285, 0.0149], ["N", 0.498, 0.3292, 0.0128], ["N", 0.6642, 0.6648, 0.0137], ["N", 0.8316, 0.9986, 0.0117], ["N", 0.6662, 0.1634, 0.0129], ["N", 0.8285, 0.4976, 0.013], ["N", 0.9979, 0.8315, 0.0125], ["N", 0.0015, 0.3341, 0.0116], ["Ga", 0.1663, 0.6662, 0.0533], ["Ga", 0.3336, 0.0004, 0.0537], ["Ga", 0.1665, 0.1666, 0.0534], ["Ga", 0.3338, 0.4992, 0.0531], ["Ga", 0.5, 0.8325, 0.0542], ["Ga", 0.5, 0.333, 0.0531], ["Ga", 0.6661, 0.6663, 0.0535], ["Ga", 0.8331, 0.0002, 0.0526], ["Ga", 0.6673, 0.1668, 0.0531], ["Ga", 0.8325, 0.4997, 0.0532], ["Ga", 0.9994, 0.8332, 0.0531], ["Ga", 0.0003, 0.3333, 0.0525], ["N", 0.0, 0.5, 0.0666], ["N", 0.1667, 0.8333, 0.0666], ["N", 0.0, 0.0, 0.0666], ["N", 0.1667, 0.3333, 0.0666], ["N", 0.3333, 0.6667, 0.0666], ["N", 0.3333, 0.1667, 0.0666], ["N", 0.5, 0.5, 0.0666], ["N", 0.6667, 0.8333, 0.0666], ["N", 0.5, 0.0, 0.0666], ["N", 0.6667, 0.3333, 0.0666], ["N", 0.8333, 0.6667, 0.0666], ["N", 0.8333, 0.1667, 0.0666], ["Ga", 0.0, 0.5, 0.1069], ["Ga", 0.1667, 0.8333, 0.1069], ["Ga", 0.0, 0.0, 0.1069], ["Ga", 0.1667, 0.3333, 0.1069], ["Ga", 0.3333, 0.6667, 0.1069], ["Ga", 0.3333, 0.1667, 0.1069], ["Ga", 0.5, 0.5, 0.1069], ["Ga", 0.6667, 0.8333, 0.1069], ["Ga", 0.5, 0.0, 0.1069], ["Ga", 0.6667, 0.3333, 0.1069], ["Ga", 0.8333, 0.6667, 0.1069], ["Ga", 0.8333, 0.1667, 0.1069], ["N", 0.1667, 0.6667, 0.1201], ["N", 0.3333, 1.0, 0.1201], ["N", 0.1667, 0.1667, 0.1201], ["N", 0.3333, 0.5, 0.1201], ["N", 0.5, 0.8333, 0.1201], ["N", 0.5, 0.3333, 0.1201], ["N", 0.6667, 0.6667, 0.1201], ["N", 0.8333, 1.0, 0.1201], ["N", 0.6667, 0.1667, 0.1201], ["N", 0.8333, 0.5, 0.1201], ["N", 0.0, 0.8333, 0.1201], ["N", 1.0, 0.3333, 0.1201], ["Ga", 0.1667, 0.6667, 0.1604], ["Ga", 0.3333, 1.0, 0.1604], ["Ga", 0.1667, 0.1667, 0.1604], ["Ga", 0.3333, 0.5, 0.1604], ["Ga", 0.5, 0.8333, 0.1604], ["Ga", 0.5, 0.3333, 0.1604], ["Ga", 0.6667, 0.6667, 0.1604], ["Ga", 0.8333, 1.0, 0.1604], ["Ga", 0.6667, 0.1667, 0.1604], ["Ga", 0.8333, 0.5, 0.1604], ["Ga", 0.0, 0.8333, 0.1604], ["Ga", 1.0, 0.3333, 0.1604], ["N", 0.0, 0.5, 0.1736], ["N", 0.1667, 0.8333, 0.1736], ["N", 0.0, 0.0, 0.1736], ["N", 0.1667, 0.3333, 0.1736], ["N", 0.3333, 0.6667, 0.1736], ["N", 0.3333, 0.1667, 0.1736], ["N", 0.5, 0.5, 0.1736], ["N", 0.6667, 0.8333, 0.1736], ["N", 0.5, 0.0, 0.1736], ["N", 0.6667, 0.3333, 0.1736], ["N", 0.8333, 0.6667, 0.1736], ["N", 0.8333, 0.1667, 0.1736], ["Ga", 0.0, 0.5, 0.2139], ["Ga", 0.1667, 0.8333, 0.2139], ["Ga", 0.0, 0.0, 0.2139], ["Ga", 0.1667, 0.3333, 0.2139], ["Ga", 0.3333, 0.6667, 0.2139], ["Ga", 0.3333, 0.1667, 0.2139], ["Ga", 0.5, 0.5, 0.2139], ["Ga", 0.6667, 0.8333, 0.2139], ["Ga", 0.5, 0.0, 0.2139], ["Ga", 0.6667, 0.3333, 0.2139], ["Ga", 0.8333, 0.6667, 0.2139], ["Ga", 0.8333, 0.1667, 0.2139], ["N", 0.1667, 0.6667, 0.227], ["N", 0.3333, 1.0, 0.227], ["N", 0.1667, 0.1667, 0.227], ["N", 0.3333, 0.5, 0.227], ["N", 0.5, 0.8333, 0.227], ["N", 0.5, 0.3333, 0.227], ["N", 0.6667, 0.6667, 0.227], ["N", 0.8333, 1.0, 0.227], ["N", 0.6667, 0.1667, 0.227], ["N", 0.8333, 0.5, 0.227], ["N", 0.0, 0.8333, 0.227], ["N", 1.0, 0.3333, 0.227], ["H", 0.3333, 1.0, 0.248], ["H", 0.1667, 0.1667, 0.248], ["H", 0.3333, 0.5, 0.248], ["H", 0.5, 0.8333, 0.248], ["H", 0.6667, 0.6667, 0.248], ["H", 0.6667, 0.1667, 0.248], ["H", 0.8333, 0.5, 0.248], ["H", 0.0, 0.8333, 0.248], ["H", 1.0, 0.3333, 0.248], ["Al", 0.8157, 0.9741, 0.6273], ["O", 0.1267, 0.4723, 0.9239], ["Zn", 0.2393, 0.5563, 0.7907], ["Zn", 0.4141, 0.0425, 0.8465], ["O", 0.7852, 0.2613, 0.9088], ["Al", 0.8542, 0.6959, 0.8972], ["O", 0.8039, 0.2952, 0.6594], ["O", 0.9744, 0.01, 0.8161], ["O", 0.2683, 0.1843, 0.7777], ["Zn", 0.5078, 0.318, 0.6435], ["O", 0.4867, 0.6342, 0.9219], ["Zn", 0.163, 0.7802, 0.8872], ["Zn", 0.4576, 0.5835, 0.7507], ["O", 0.8013, 0.124, 0.6164], ["Al", 0.1665, 0.2461, 0.8794], ["O", 0.2938, 0.9732, 0.8786], ["O", 0.5046, 0.1386, 0.6564], ["O", 0.607, 0.1727, 0.8601], ["O", 0.0441, 0.8301, 0.7707], ["O", 0.8065, 0.8632, 0.6551], ["O", 0.6622, 0.3221, 0.961], ["O", 0.9793, 0.5096, 0.7618], ["O", 0.1849, 0.3443, 0.6154], ["Zn", 0.4003, 0.4752, 0.6961], ["O", 0.9998, 0.3612, 0.7089], ["Al", 0.4612, 0.3061, 0.7751], ["O", 0.8433, 0.7325, 0.8626], ["O", 0.4456, 0.8578, 0.8562], ["Al", 0.6036, 0.9251, 0.8383], ["O", 0.069, 0.1492, 0.6675], ["Zn", 0.1791, 0.813, 0.7952], ["O", 0.2796, 0.5061, 0.6723], ["Zn", 0.2119, 0.007, 0.7551], ["O", 0.4577, 0.0924, 0.9235], ["O", 0.0153, 0.2579, 0.8747], ["Zn", 0.9458, 0.3346, 0.9371], ["Zn", 0.701, 0.8744, 0.8979], ["O", 0.4739, 0.7697, 0.7569], ["Al", 0.1722, 0.1612, 0.9467], ["Zn", 0.8093, 0.4986, 0.9444], ["Al", 0.7451, 0.5834, 0.8408], ["O", 0.239, 0.2144, 0.8492], ["O", 0.7351, 0.3762, 0.7091], ["Zn", 0.7607, 0.9632, 0.6822], ["Zn", 0.3601, 0.4141, 0.842], ["Zn", 0.1873, 0.0953, 0.8165], ["Zn", 0.2971, 0.6803, 0.8427], ["O", 0.5151, 0.0129, 0.6136], ["Al", 0.66, 0.4854, 0.7005], ["Zn", 0.1247, 0.4624, 0.8846], ["Zn", 0.6744, 0.3368, 0.8876], ["O", 0.4928, 0.9903, 0.7182], ["Zn", 0.1106, 0.5146, 0.7349], ["O", 0.304, 0.817, 0.6639], ["Zn", 0.8895, 0.8398, 0.7881], ["O", 0.2489, 0.4909, 0.7561], ["Zn", 0.9398, 0.6467, 0.7508], ["Zn", 0.3498, 0.0147, 0.6313], ["Zn", 0.465, 0.0569, 0.7911], ["O", 0.285, 0.9876, 0.8167], ["O", 0.4787, 0.9516, 0.9647], ["O", 0.7583, 0.7602, 0.9154], ["O", 0.603, 0.0202, 0.8091], ["Zn", 0.1587, 0.6472, 0.943], ["Zn", 0.1147, 0.307, 0.6893], ["Al", 0.6437, 0.6661, 0.9447], ["Zn", 0.921, 0.6827, 0.6839], ["O", 0.802, 0.462, 0.8437], ["Zn", 0.5617, 0.6142, 0.8092], ["Zn", 0.9506, 0.1684, 0.8087], ["O", 0.0031, 0.5635, 0.6777], ["O", 0.1758, 0.8595, 0.6154], ["O", 0.7723, 0.8754, 0.7635], ["Zn", 0.2059, 0.6252, 0.6831], ["Al", 0.6706, 0.1621, 0.6376], ["O", 0.64, 0.8097, 0.8201], ["O", 0.6393, 0.9894, 0.6589], ["O", 0.5108, 0.5076, 0.6209], ["Zn", 0.1773, 0.6939, 0.6316], ["Zn", 0.1863, 0.2857, 0.7553], ["O", 0.321, 0.1536, 0.961], ["Al", 0.3875, 0.8457, 0.7395], ["O", 0.1818, 0.165, 0.9103], ["O", 0.1924, 0.3178, 0.9612], ["Zn", 0.9999, 0.8467, 0.6331], ["O", 0.1777, 0.8487, 0.9625], ["Zn", 0.8154, 0.1723, 0.8779], ["Zn", 0.3478, 0.146, 0.8969], ["Zn", 0.4902, 0.5062, 0.8912], ["Zn", 0.3047, 0.4918, 0.939], ["O", 0.5281, 0.4964, 0.9611], ["O", 0.4874, 0.3633, 0.6834], ["O", 0.128, 0.6157, 0.866], ["O", 0.7441, 0.9792, 0.8635], ["O", 0.0143, 0.5349, 0.6168], ["O", 0.3169, 0.8062, 0.923], ["Zn", 0.2123, 0.8692, 0.6943], ["O", 0.3427, 0.6789, 0.6164], ["O", 0.2911, 0.4304, 0.8811], ["Zn", 0.6244, 0.8953, 0.7817], ["Al", 0.3424, 0.9542, 0.9452], ["O", 0.8124, 0.6758, 0.9616], ["Zn", 0.9975, 0.8348, 0.9466], ["O", 0.3311, 0.9201, 0.7655], ["Zn", 0.7496, 0.7705, 0.7295], ["O", 0.8949, 0.3071, 0.8145], ["Zn", 0.3629, 0.216, 0.7107], ["O", 0.773, 0.6685, 0.8091], ["O", 0.0231, 0.7784, 0.9108], ["O", 0.2342, 0.7227, 0.7201], ["Zn", 0.6919, 0.6635, 0.6384], ["Zn", 0.8818, 0.3161, 0.7715], ["O", 0.1574, 0.6456, 0.8112], ["Al", 0.4795, 0.7986, 0.9427], ["O", 0.8479, 0.6753, 0.6161], ["Zn", 0.8268, 0.8702, 0.8399], ["O", 0.2508, 0.3091, 0.7172], ["Zn", 0.9875, 0.5089, 0.8315], ["O", 0.8277, 0.1778, 0.9601], ["O", 0.9828, 0.0036, 0.6138], ["O", 0.2085, 0.02, 0.715], ["O", 0.9997, 0.211, 0.7695], ["O", 0.55, 0.2546, 0.7985], ["O", 0.6225, 0.7952, 0.9631], ["Zn", 0.6974, 0.2735, 0.8244], ["Zn", 0.8521, 0.07, 0.7455], ["O", 0.834, 0.6562, 0.7207], ["O", 0.6688, 0.317, 0.6173], ["Zn", 0.3319, 0.5049, 0.6333], ["Zn", 0.0431, 0.0062, 0.6931], ["Zn", 0.1545, 0.1756, 0.6327], ["O", 0.3504, 0.5595, 0.8219], ["O", 0.0263, 0.0117, 0.961], ["O", 0.7386, 0.5582, 0.6669], ["O", 0.4958, 0.3384, 0.9028], ["O", 0.4894, 0.2593, 0.742], ["O", 0.3268, 0.1753, 0.6184], ["O", 0.864, 0.9689, 0.7127], ["O", 0.5662, 0.5205, 0.8509], ["Zn", 0.5087, 0.8465, 0.6303], ["Al", 0.8784, 0.3881, 0.6896], ["Zn", 0.842, 0.4747, 0.6375], ["O", 0.5732, 0.5878, 0.7172], ["Zn", 0.6555, 0.1308, 0.9381], ["Zn", 0.4997, 0.3127, 0.9428], ["O", 0.663, 0.831, 0.6122], ["O", 0.4912, 0.4782, 0.7792], ["O", 0.9806, 0.5196, 0.9617], ["O", 0.0591, 0.8626, 0.6714], ["Zn", 0.4567, 0.9477, 0.8935], ["O", 0.7347, 0.1512, 0.7541], ["Zn", 0.6213, 0.198, 0.7317], ["O", 0.5933, 0.9332, 0.9177], ["O", 0.332, 0.6585, 0.9631], ["O", 0.777, 0.5204, 0.9064], ["Zn", 0.4859, 0.9908, 0.6802]]}, "definitions": "The barrier for holes is the channel's valence edge less the insulator's, and that for electrons is the insulator's conduction edge less the channel's. By our own rule, the glass's valence edge passes over one filled level for every 20 anions, which in oxides usually puts it 0.2 to 0.7 eV under the highest, and with nitrogen can put it further. Its conduction edge passes over up to as many empty levels that are spread over fewer than ten atoms.", "run_times": ["r²SCAN and HSE06 on the channel's crystal (4 atoms): 11 s on 16 vCPUs (Intel Xeon).", "melt, quench and vibrations of the glass with PET-MAD, 6 runs (147 atoms): 2,968 to 3,508 s each on 4 vCPUs (AMD EPYC, Intel Xeon).", "r²SCAN relaxation of the glass in the DFT code, 6 runs (147 atoms): 330 to 1,006 s each on 16 vCPUs (Intel Xeon).", "levels of the glass in the DFT code, once with HSE06 and twice with dielectric-dependent PBE0, 6 runs (147 atoms): 983 to 1,627 s each on 16 vCPUs (Intel Xeon).", "melt and quench of the insulator on the channel with PET-MAD, 10 runs (324 atoms): 798 to 3,679 s each on 16 vCPUs (AMD EPYC, Intel Xeon).", "r²SCAN relaxation of the stack in the DFT code, 10 runs (414 atoms): 394 to 1,467 s each on 16 vCPUs (Intel Xeon)."]}